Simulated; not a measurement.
{"formula": "LaPd3Si", "space_group": "Imma", "property": "relaxed structure and formation energy", "method": {"name": "r²SCAN", "program": "dft", "known_error": "On alloys and other crystals with few anions or none in our tests, it missed measured formation enthalpies by 0.05 eV per atom and volumes by 1.5% on average. Its competing phases and elements may have used any of our builds. Put on one zero, their energies agreed within 0.13 meV per atom in nine of ten, but about one magnetic run in fifty ended in another state."}, "notes": ["A learned potential took the relaxation's first steps, and DFT finished it. No distortion of lower symmetry was looked for, except any that an order of spins or orbitals brings, so the crystal may be unstable against one.", "The hull is built from a list of measured and predicted phases of these elements, in the same method. Most of those were relaxed by a learned potential and then loosely by DFT, which in a few left the potential's cell as it was.", "In our tests the cohesive energies of 22 transition metals missed by 0.4 eV per atom on average, and a compound carries its elements' errors in proportion.", "The states at the Fermi level are averaged over about 0.1 eV.", "A label such as Pd1 counts that element's sites, in the structure's order.", "The formation energy is relative to double hcp La, fcc Pd (ferromagnetic in r²SCAN, unlike the real metal; the moments lower that metal by about 10 meV per Pd atom) and diamond Si."], "values": {"formation_energy_eV_per_atom": -0.831, "energy_above_hull_meV_per_atom": 83, "cohesive_energy_eV_per_atom": 5.01, "band_gap_eV": 0.0, "states_at_fermi_level_per_eV_per_atom": 0.5, "unenhanced_sommerfeld_coefficient_mJ_per_K2_per_mol_of_atoms": 1.17, "density_g_per_cm3": 8.23, "volume_Å3_per_atom": 19.61, "magnetic_order": "none", "dimensions_of_bonding": 3, "is_polar": false, "nearest_neighbours_Å": {"Pd–Si": 2.43, "La–Pd": 3.05}, "neighbours": {"La": "11 Pd at 3.05 to 3.43 Å", "Pd1": "2 Si at 2.43 Å (132° apart), 4 Pd at 2.76 Å and 3 La (2 at 3.05 and 1 at 3.27 Å)", "Pd2": "2 Si at 2.43 Å (178° apart), 4 Pd (2 at 2.76 and 2 at 2.77 Å) and 4 La (2 at 3.16 and 2 at 3.43 Å)", "Si": "6 Pd at 2.43 Å"}, "shortest_distances_of_other_pairs_Å": {"La–Si": 3.56}, "lowest_mixture_of_other_formulas": [{"formula": "La2Pd6Si", "space_group": "R-3m", "share_of_atoms": 0.541, "formation_energy_eV_per_atom": -0.899, "structure_is_by_analogy": true}, {"formula": "La7Pd17Si12", "space_group": "C2/m", "share_of_atoms": 0.355, "formation_energy_eV_per_atom": -0.936, "structure_is_by_analogy": true}, {"formula": "La3Pd20Si6", "space_group": "Fm-3m", "share_of_atoms": 0.104, "formation_energy_eV_per_atom": -0.812, "structure_is_from": "the Materials Project"}], "energy_above_that_mixture_meV_per_atom": 72}, "structure": {"cell": {"a": 5.549, "b": 8.866, "c": 7.973}, "sites": [["La", "4e", 0, 0.25, 0.4655], ["Pd", "4e", 0, 0.25, 0.8755], ["Pd", "8g", 0.25, 0.5052, 0.25], ["Si", "4a", 0, 0, 0]], "relaxed_in": "r²SCAN", "before_relaxation": {"source": "a calculated one from the Alexandria database", "space_group": "Imma", "cell": {"a": 5.595, "b": 8.89, "c": 8.018}, "sites": [["La", "4e", 0, 0.25, 0.4691], ["Pd", "4e", 0, 0.25, 0.8739], ["Pd", "8g", 0.25, 0.5012, 0.25], ["Si", "4a", 0, 0, 0]]}}, "notes_on_the_results": {"notes": ["The crystal lies 83 meV per atom above another structure of this formula, one built by analogy with a form of LaPt₃Si, in space group P4mm. That structure has a formation energy of −0.915 eV per atom and 18.8 Å³ per atom, and is listed with 5 atoms in its primitive cell. On its own mesh of k-points, that structure's gap is zero in r²SCAN.", "No lower state came from starting with parallel spins."]}, "run_times": {"relaxation_and_ground_state": ["The learned potential PET-MAD, first guess at the structure, which DFT may not use (10 atoms): 13 s on 4 vCPUs (AMD EPYC).", "r²SCAN single point, 5 runs (10 atoms): from 14 s (192 k-points, light settings) to 37 s (500 k-points) on 4 vCPUs (Intel Xeon), summing to 2.1 min.", "r²SCAN relaxation (10 atoms, 256 k-points, 7 steps): 24 s on 16 vCPUs (Intel Xeon).", "r²SCAN single point with band energies (10 atoms, 256 k-points, bands at 195 k-points): 17 s on 16 vCPUs (Intel Xeon).", "Together these used 20 vCPU-minutes."]}}